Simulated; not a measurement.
{"formula": "KCu(HSeO3)2Cl", "space_group": "P2/c", "property": "orbital make-up of the electronic states", "method": {"name": "r²SCAN+U (U = 3 eV on Cu), with Löwdin's projections of the states", "program": "our DFT code", "known_error": "In our tests on eleven compounds of Cr to Ni, VASP's U, which acts on other orbitals than our DFT code's, gave the d states 1 to 9 points more of the valence edge, in one made the lowest empty state another band's, and moved the d states' centre up by up to 0.4 eV and the anion's p down by up to 0.6 in the five where those were compared, while another choice of orbitals often changes a share by 10 to 60% of itself."}, "notes": ["Our DFT code projects the states on free atoms' orbitals, made orthogonal by Löwdin's method, and our own script averages over energy, so counts and shares are approximate.", "A shell's centre is the mean energy of the middle 80% of its filled states, over all its element's atoms, and its marks are the means around their 10% and 90% points. Its count includes its share of the bonds, so a formally empty shell has one too.", "Energies are from the valence-band top, and states are counted down to −12 eV, or −17 for K 3p. A shell may have gaps between its marks, so its centre is a mean and needn't be a level. Weight in a distant band can pull a mark far out, and the centre too.", "The U lowers the filled states of the shell that it acts on and raises the empty ones, so these figures depend on its size.", "The shares of the highest filled and the lowest empty state are means over any states that are degenerate with them. Those within 0.3 eV can differ, since a flatter band nearby can outweigh that state.", "The rest of the states lies in shells that aren't named, such as most elements' outer s, or in no orbital, as between the atoms. Most metals' empty p shells aren't projected on, so their neighbours' counts and shares take in part of that weight.", "These states are calculated without spin–orbit coupling, which would split Se 4p.", "The remaining notes are on the crystal's structure and ground state.", "In our tests on ten oxides and oxychlorides of divalent Cu, the gap in r²SCAN with a U missed measured ones by 0.4 eV on average, and was from 1.0 too narrow to 0.4 too wide.", "r²SCAN+U can choose the wrong magnetic order, or give one to a crystal that really has none."], "caution": "Some of these results are doubtful; see the notes after them.", "structure": {"cell": {"a": 6.254, "b": 5.872, "c": 10.516, "beta": 100.81}, "sites": [["K", "2e", 0, 0.163, 0.25], ["Cu", "2f", 0.5, 0.5058, 0.25], ["H", "4g", 0.0716, 0.3372, 0.594], ["Se", "4g", 0.297, 0.3024, 0.9812], ["Cl", "2f", 0.5, 0.9435, 0.25], ["O", "4g", 0.0332, 0.2062, 0.9157], ["O", "4g", 0.2374, 0.4436, 0.1125], ["O", "4g", 0.3173, 0.4727, 0.382]], "relaxed_in": "r²SCAN+U (U = 3 eV on Cu)", "starting_structure": "a calculated one from the Open Quantum Materials Database"}, "values": {"filled_shells": {"K 3p": {"electrons_per_atom": 6.0, "centre_eV": -11.29, "lower_mark_eV": -11.5, "upper_mark_eV": -11.1}, "Cu 3d": {"electrons_per_atom": 9.2, "centre_eV": -3.37, "lower_mark_eV": -5.4, "upper_mark_eV": -1.4}, "H 1s": {"electrons_per_atom": 0.3, "centre_eV": -6.97, "lower_mark_eV": -11.3, "upper_mark_eV": -3.0}, "Se 4p": {"electrons_per_atom": 2.1, "centre_eV": -5.08, "lower_mark_eV": -7.4, "upper_mark_eV": -1.6}, "Cl 3p": {"electrons_per_atom": 5.7, "centre_eV": -0.79, "lower_mark_eV": -2.5, "upper_mark_eV": -0.2}, "O 2p": {"electrons_per_atom": 4.9, "centre_eV": -3.31, "lower_mark_eV": -7.2, "upper_mark_eV": -1.0}}, "shares_within_0.3_eV_of_the_valence_band_top_percent": {"Cl 3p": 56, "O 2p": 24, "Cu 3d": 13, "Se 4p": 3, "the rest": 4}, "shares_within_0.3_eV_of_the_conduction_band_bottom_percent": {"Cu 3d": 67, "O 2p": 26, "Se 4p": 1, "Cl 3p": 1, "the rest": 5}, "shares_of_the_highest_filled_state_percent": {"Cl 3p": 54, "Cu 3d": 26, "O 2p": 17, "Se 4p": 1, "the rest": 2}, "shares_of_the_lowest_empty_state_percent": {"Cu 3d": 68, "O 2p": 24, "Se 4p": 2, "Cl 3p": 1, "the rest": 5}}, "ground_state": {"method": "r²SCAN+U", "program": "our DFT code", "energy_above_hull_meV_per_atom": 0, "magnetic_order": "antiferromagnetic"}, "notes_on_the_results": {"notes": ["What a shell has below the lowest energy that is counted, as in the 2s bands of N, O and F, is left out, so its count can be short. That limit may run through a band here, so the marks and centres of H 1s may depend on it.", "The highest energy at which K 3p holds most of the states is −11.15 eV, with no empty range between that and the next filled states.", "The remaining notes are on the crystal's structure and ground state.", "The electrons with a U may settle in several states, and this is the lowest that a search found in this cell."]}, "run_times": {"this_property": ["Our DFT code, r²SCAN+U single point with density of states (26 atoms, 60 k-points, 540-point k-mesh for the density of states, spin-polarised): 4.5 min on 16 vCPUs (Intel Xeon)."]}}